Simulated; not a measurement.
{"property": "how strain changes a point defect's energies", "host": "bcc Nb", "formula": "Nb", "defect": "Fe on a site of Nb", "symbol": "Fe_Nb", "method": "Plane-wave PAW DFT, in a supercell of 128 sites with 6×6×6 k-points, Methfessel–Paxton smearing of 0.2 eV and the defect's own symmetry, at 0 K and without vibrations, dispersion or spin–orbit coupling. It started on that site and was rattled and relaxed, and no other site was searched. PBEsol relaxed the atoms to 0.005 eV/Å without strain, and to 0.01 at each strain of the series. r²SCAN and RPBE each moved the atoms again, without strain. Each method has its own lattice and elastic constants, and its cutoff's middle is 390 eV in PBEsol, 570 eV in r²SCAN and 390 eV in RPBE. Each relaxed cell was searched for lower electronic states of that symmetry. A strained one starts from the unstrained structure and magnetic order, so another form may come lower under strain. Dipoles come from the stress less the perfect supercell's, averaged over the defect's own symmetry.", "known_error": "On about 4×4×4 k-points the main method (PBEsol, or RPBE in Fe, Co and Ni) missed 63 measured volumes of solutes and vacancies in elemental metals by just over 25% of their mean size on average, with every clear sign right, which narrowly fails a mark that was set beforehand. It was worst in iron and for both vacancies that were checked, whose contractions came out about twice the measured ones. No compound was checked. The series' departures from straight lines depend on the k-mesh, and are unsure.", "definitions": "Strain and stress are positive in tension. The conventional cell's a lies along x and its b in the plane of x and y, and tensors are listed as xx, yy, zz, yz, xz and xy. The elastic dipole is minus the formation energy's slope in the strain, with the atoms' chemical potentials fixed. The relaxation volume is that energy's slope in the pressure, where 1 Å³ is 6.24 meV/GPa. It's the crystal's change of volume at a fixed number of sites. An atom's listed neighbours are only its nearest, and may leave out bonds that are over about a tenth longer. Under biaxial strain the crystal is a film on the named plane with a free face, and under uniaxial stress a bar along the named direction with free sides, both by linear elasticity.", "notes": ["PBEsol's C44 for niobium is about half the measured one.", "At some strains the program doubted the state or energy of the defect (unfinished search for lower states).", "The series has no value for the defect at a biaxial strain of -2%, a biaxial strain of -1%, a biaxial strain of +1% and a biaxial strain of +2%, since its run didn't finish."], "host_crystal": {"space_group": "Im-3m", "a_b_c_Å": {"PBEsol": [3.271, 3.271, 3.271], "r²SCAN": [3.303, 3.303, 3.303], "RPBE": [3.329, 3.329, 3.329]}, "volume_per_atom_Å3": {"PBEsol": 17.51, "r²SCAN": 18.02, "RPBE": 18.45}, "bulk_modulus_GPa": {"PBEsol": 182, "r²SCAN": 175, "RPBE": 163}, "elastic_constants_in_PBEsol_GPa": {"C11": 265, "C12": 141, "C44": 15}}, "structure_in_PBEsol": {"point_group_within_0.04_Å": "m-3m", "in_words": "One Fe has 8 Nb at 2.74 to 2.75 Å, and lies on a site of Nb, which in the perfect crystal has 8 neighbours at a mean 2.83 Å.", "nearest_atoms_Å": ["Fe 0.00 0.00 0.00", "Nb 1.58 1.58 -1.58", "Nb -1.58 -1.58 1.58", "Nb -1.59 -1.58 -1.59", "Nb -1.59 1.58 -1.59", "Nb 1.58 1.59 1.59", "Nb 1.59 -1.59 -1.58", "Nb 1.59 -1.59 1.58", "Nb -1.58 1.59 1.59"]}, "change_in_the_cell's_moment_μB": {"PBEsol": 0.0, "r²SCAN": 0.2, "RPBE": 0.1}, "guest's_moment_μB": {"PBEsol": 0.0, "r²SCAN": 2.1, "RPBE": 1.0}, "Bader_charges_and_volumes_in_PBEsol": "Fe -0.82 e and 15.8 Å³", "elastic_dipole_eV": {"PBEsol": [-9.2, -9.2, -9.2, 0.0, 0.0, 0.0], "r²SCAN": [-7.4, -7.4, -7.4, 0.0, 0.0, 0.0], "RPBE": [-8.0, -8.0, -8.0, 0.0, 0.0, 0.0]}, "relaxation_volume_Å3": {"PBEsol": -8.1, "r²SCAN": -6.8, "RPBE": -7.9}, "slopes_of_the_formation_energy": {"meV_per_%_of_biaxial_strain": {"(1 1 0)": {"PBEsol": 45, "r²SCAN": 34, "RPBE": 42}}, "meV_per_%_of_strain_under_uniaxial_stress": {"[1 0 0]": {"PBEsol": 28, "r²SCAN": 22, "RPBE": 24}}}, "agreement_of_the_methods": "Each of the defect's volumes and slopes has 3 methods. Of the 3 that aren't close to zero, they agree on every sign, and their range is a median 20% of the largest size.", "series_in_PBEsol": {"hydrostatic_pressure": {"volume_change_%": [-1.5, 0.0, 1.5], "pressure_GPa": [2.82, 0.0, -2.65], "defect": {"change_in_formation_energy_meV": [-140, 0, 135], "mean_distance_from_Fe_to_its_8_nearest_Nb_Å": [2.734, 2.746, 2.758]}}, "biaxial_strain_on_(1 1 0)": {"strain_%": [-2.0, -1.0, 0.0, 1.0, 2.0], "stress_GPa": [-2.98, -1.47, 0.0, 1.09, 1.8], "volume_change_per_unit_strain": 0.49, "defect": {"change_in_formation_energy_meV": [null, null, 0, null, null], "mean_distance_from_Fe_to_its_8_nearest_Nb_Å": [null, null, 2.746, null, null]}}, "uniaxial_stress_along_[1 0 0]": {"strain_%": [-1.0, 0.0, 1.0], "stress_GPa": [-1.64, 0.0, 1.69], "volume_change_per_unit_strain": 0.3, "defect": {"change_in_formation_energy_meV": [-31, 0, 26], "mean_distance_from_Fe_to_its_8_nearest_Nb_Å": [2.744, 2.746, 2.748]}}}, "run_times": ["PBEsol relaxation, in the DFT code (128 atoms): 721 s on 32 vCPUs (AMD EPYC).", "PBEsol relaxation and search for lower states of the perfect supercell, in the DFT code (128 atoms): 96 s on 32 vCPUs (AMD EPYC).", "PBEsol relaxation and search for lower states, in the DFT code, in which at least one calculation stopped for want of memory (128 atoms): 1,474 s on 32 vCPUs (AMD EPYC).", "PBEsol relaxation and search for lower states, in the DFT code (128 atoms): 1,465 s on 32 vCPUs (AMD EPYC).", "PBEsol relaxations and searches for lower states under strain of the perfect supercell, in the DFT code, 3 runs (128 atoms): 195 to 1,196 s each on 32 vCPUs (AMD EPYC).", "PBEsol relaxations and searches for lower states under strain, in the DFT code, in which at least one calculation stopped for want of memory, 5 runs (128 atoms): 864 to 10,220 s each on 32 vCPUs (AMD EPYC, AMD EPYC 9755).", "PBEsol relaxations and searches for lower states under strain, in the DFT code (128 atoms): 2,060 s on 32 vCPUs (AMD EPYC).", "r²SCAN relaxation and search for lower states of the perfect supercell, in the DFT code (128 atoms): 273 s on 32 vCPUs (AMD EPYC 9755).", "r²SCAN relaxation and search for lower states, in the DFT code (128 atoms): 502 s on 32 vCPUs (AMD EPYC 9755).", "RPBE relaxation and search for lower states of the perfect supercell, in the DFT code (128 atoms): 129 s on 32 vCPUs (AMD EPYC).", "RPBE relaxation and search for lower states, in the DFT code (128 atoms): 551 s on 32 vCPUs (AMD EPYC 9755)."]}